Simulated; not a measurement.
{"formula": "Ag2ZnGeTe4", "space_group": "I-4", "property": "dielectric response", "method": {"name": "r²SCAN perturbation theory for the field, and r²SCAN+rVV10 finite displacements for the vibrations, at 0 K", "program": "dft", "known_error": "In our tests against measurements, in r²SCAN, electronic permittivities over 5, in transition metals' compounds, were typically 16% too high (12 crystals), and static ones under 20 in those compounds were 13% off (10, mostly measured at room temperature)."}, "notes": ["In our tests on crystals that have gaps under 1.5 eV and no Pb or Bi, the electronic permittivity was up to 40% off.", "The indices and the reflectance, at normal incidence, hold well below the gap and above the vibrations, and the polarisability is by Clausius and Mossotti's relation. A single permittivity is a mean over directions, and the single index and the reflectance follow from the mean electronic permittivity. The principal indices are listed lowest first, and the birefringence is their spread.", "Tensors have x along a and y in the plane of a and b, and a Born tensor is that of the atom at its site's listed position, with a row for each direction of the field. An element's sites are numbered in the structure's order.", "The listed frequencies are harmonic, at Γ and transverse, with each degenerate set given once. Stability away from Γ wasn't calculated.", "The static permittivity is for a cell that keeps its shape, so it leaves out any part from a piezoelectric strain.", "The remaining notes are on the crystal's structure and ground state.", "The ground state's two gaps alone don't show whether spin–orbit coupling has inverted the bands.", "r²SCAN+rVV10 puts Cu's and Ag's filled d levels too high, so such a compound's gap is typically 0.6 to 1.1 eV too narrow, and can close.", "With spin–orbit coupling a gap in r²SCAN+rVV10 is usually too narrow, unless the bands are inverted, so it needn't be nearer the real one than the gap without."], "caution": "Some of these results are doubtful; see the notes after them.", "values": {"static_permittivity": 13.7, "electronic_permittivity": 11.8, "ionic_permittivity": 1.9, "refractive_index": 3.43, "principal_refractive_indices": [3.4, 3.4, 3.486], "birefringence": 0.085, "reflectance_below_the_gap": 0.301, "electronic_polarisability_Å3_per_formula_unit": 44.7, "static_permittivity_tensor": [[13.5, 0, 0], [0, 13.5, 0], [0, 0, 14.1]], "electronic_permittivity_tensor": [[11.6, 0, 0], [0, 11.6, 0], [0, 0, 12.2]], "born_charges_e": [{"site": "Ag1", "mean": 1.07, "tensor": [[1.13, -0.29, 0], [0.29, 1.13, 0], [0, 0, 0.93]]}, {"site": "Ag2", "mean": 1.14, "tensor": [[1.2, 0.08, 0], [-0.08, 1.2, 0], [0, 0, 1.03]]}, {"site": "Zn", "mean": 2.08, "tensor": [[2.05, -0.37, 0], [0.37, 2.05, 0], [0, 0, 2.13]]}, {"site": "Ge", "mean": 2.43, "tensor": [[2.35, 0.08, 0], [-0.08, 2.35, 0], [0, 0, 2.6]]}, {"site": "Te", "mean": -1.68, "tensor": [[-1.48, 0.27, -0.1], [0.02, -1.88, -0.49], [-0.17, -0.46, -1.67]]}], "infrared_active_frequencies_cm-1": [24, 49, 58, 64, 114, 127, 133, 140, 179, 180, 215, 218], "permittivity_that_each_adds": [0.09, 0.0, 0.0, 0.04, 0.21, 0.0, 0.28, 0.15, 0.18, 0.4, 0.38, 0.17], "other_optical_frequencies_cm-1": [124, 128, 141], "highest_polar_longitudinal_frequency_cm-1": 223}, "structure": {"cell": {"a": 6.319, "c": 12.005}, "sites": [["Ag", "2a", 0, 0, 0], ["Ag", "2c", 0, 0.5, 0.25], ["Zn", "2b", 0, 0, 0.5], ["Ge", "2d", 0, 0.5, 0.75], ["Te", "8g", 0.2305, 0.2534, 0.6242]], "relaxed_in": "r²SCAN+rVV10", "starting_structure": "a calculated one, made by putting other elements into a structure from the Materials Project or the Crystallography Open Database and relaxing it with the learned potential PET-OMat"}, "ground_state": {"method": "r²SCAN+rVV10", "program": "dft", "energy_above_hull_meV_per_atom": 0, "magnetic_order": "none"}, "notes_on_the_results": {"notes": ["The least direct gap is only 0.43 eV in r²SCAN+rVV10, whose gaps are usually too narrow, so the electronic permittivity and the figures that grow with it may be too large. In our tests r²SCAN's ε∞ was 7% above measurement in GaAs, but 29% in Cu₂O, whose band edge has d states.", "Of the 1.90 that the ions add to the mean permittivity, 0.40 comes from the vibration at 180 cm⁻¹ (kinetic energy 62% Zn and 38% Te), 0.38 from that at 215 cm⁻¹ (72% Ge and 28% Te) and 0.28 from that at 133 cm⁻¹ (55% Te and 35% Ag). The lowest vibration that adds 0.1 or more is at 114 cm⁻¹ (62% Ag and 25% Te), and adds 0.21. The polar vibrations' mean frequency, weighted by what each adds and taken over inverse squares, is 150 cm⁻¹. That leaves out those under 58 cm⁻¹, which together add only 0.09.", "The lowest optical vibration's kinetic energy is 51% Ag and 43% Te, and the highest one's 73% Ge and 26% Te.", "Spin–orbit coupling may invert the bands, and these values, which leave it out, could then be far off."]}, "run_times": {"this_property": ["r²SCAN+rVV10 finite-difference Γ-point phonons with their ground state (8 atoms, 147 k-points): 5.4 min on 4 vCPUs (Intel Xeon 6975P-C).", "r²SCAN DFPT permittivity and Born charges with their ground state (8 atoms, 147 k-points, further k-points of its own for the field's response): 3.0 min on 4 vCPUs (Intel Xeon 6975P-C).", "Together these used 34 vCPU-minutes."]}}